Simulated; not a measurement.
{"formula": "Cs3NaV2Br9", "space_group": "C2/m", "property": "refractive index and optical absorption", "method": {"name": "r²SCAN+U+rVV10 by independent particles, moved to HSE06's gap, without excitons, local fields, phonons or spin–orbit coupling", "program": "dft", "known_error": "Our tests don't cover a spectrum that fails its checks."}, "notes": ["HSE06 can hold up moments and open a false gap in a compound that is really a metal, as many with one d electron or a mixed valence are.", "The remaining notes are on the crystal's structure and ground state.", "In our tests on five chlorides and bromides, the gap in r²SCAN with a U was up to 1.5 eV too narrow.", "r²SCAN+U+rVV10 can choose the wrong magnetic order, or give one to a crystal that really has none.", "With a U, an order of the d orbitals can distort a crystal far more than it really does."], "caution": "Some of these results are doubtful; see the notes after them.", "values": {"refractive_index_at_589_nm": null, "onset_of_direct_absorption_at_1_per_μm_eV": null}, "structure": {"cell": {"a": 13.07, "b": 7.619, "c": 9.347, "beta": 90.5}, "sites": [["Cs", "2a", 0, 0, 0], ["Cs", "4i", 0.3328, 0, 0.3395], ["Na", "2c", 0, 0, 0.5], ["V", "4i", 0.335, 0, 0.8352], ["Br", "2b", 0, 0.5, 0], ["Br", "4e", 0.25, 0.25, 0], ["Br", "4i", 0.1742, 0, 0.6828], ["Br", "8j", 0.0866, 0.2606, 0.3193]], "relaxed_in": "r²SCAN+U+rVV10 (U = 1 eV on V)", "starting_structure": "a calculated one from the Alexandria database"}, "ground_state": {"method": "r²SCAN+U+rVV10", "program": "dft", "energy_above_hull_meV_per_atom": 41, "magnetic_order": "antiferromagnetic"}, "notes_on_the_results": {"notes": ["The unshifted direct gap is under 0.15 eV. The dipoles grow as one over that gap, and a shift doesn't shrink them, so the absorption near the edge can be far too high. So none of the figures in these notes is given as a value.", "Optical spectrum by independent particles, in the DFT code with r²SCAN+U+rVV10, without excitons, local fields, phonons or spin–orbit coupling. Every transition is moved up by 0.74 eV, which makes the least direct gap 0.84 eV, as in HSE06. That is also its band gap, to within 0.02 eV.", "The transition across r²SCAN+U+rVV10's least direct gap is weak: its Kane energy 2|p|²/m is 0.05 eV, as a mean over polarisations. No transition at that point up to 3.0 eV higher has a mean Kane energy of 1 eV. But absorption is strong just above that gap, from transitions at other k-points, so this one doesn't describe the edge, which is given no Kane energy.", "Averaged over polarisations, absorption reaches 1 per μm (10⁴ cm⁻¹) at 0.84 eV, which is 0.01 eV above the band gap of 0.83 eV, and 10 per μm at 0.84 eV. At 589 nm (2.10 eV) it is 1.5 per μm.", "The polarisations' onsets lie close together: their spread, from where one reaches 1 per μm to where all do, is 0.03 eV.", "Up to 8 eV, the mean ε₂, smoothed by 0.1 eV, has peaks of 14 at 0.9 eV, 0.74 at 2.3 eV, 1.4 at 4.7 eV and 2.7 at 6.0 eV.", "With the ions held, the mean permittivity is 6.22 in the static limit, for a long-wave index of 2.49 and a birefringence of 1.442. At 589 nm the mean refractive index is 1.89 (1.66 at 42° from c, 2.00 at 42° from a and 2.00 along b), with a birefringence of 0.341. That photon's energy lies above the direct gap, so the index there is the real part of a complex one, and can change fast with the wavelength. The mean index doesn't rise from 656 nm to 486, where it is 1.79 and 1.76, so it has no Abbe number.", "Sunlight (AM1.5G) offers 53.0 mA/cm² above the band gap of 0.83 eV, of which a film 500 nm thick on a mirror, with no reflection at its front, absorbs 29.9. With only the radiative loss of a perfect absorber with that gap, the film's efficiency would be 14.5%.", "The shift exceeds the gap that it corrects, so the strength of the absorption near the edge is uncertain. In a magnet one shift for all transitions is crude, and those within an ion's own shell, which colour many such crystals, are missing.", "The remaining notes are on the crystal's structure and ground state.", "The crystal's relaxation began in space group P-3m1 with 15 atoms in the primitive cell, and didn't keep that symmetry."]}, "run_times": {"this_property": ["HSE06 single point with band energies, 3 runs (30 atoms, 9 k-points, bands at 7 k-points, spin-polarised): 1.8 to 4.0 min each on 32 vCPUs (Intel Xeon), summing to 9.6 min.", "PBEsol+U single point, 2 runs (30 atoms, 4 k-points, spin-polarised): 30 to 32 s each on 4 vCPUs (Intel Xeon).", "PBEsol+U search for the lowest filling of the orbitals (30 atoms, 4 k-points, spin-polarised, light settings): 3.6 min on 16 vCPUs (AMD EPYC).", "r²SCAN+U+rVV10 single point with independent-particle optics (30 atoms, 144 k-points, 306 bands, k·p interpolation between the k-points, spin-polarised): 8.2 min on 16 vCPUs (Intel Xeon).", "r²SCAN+U+rVV10 single point with independent-particle optics (30 atoms, 144 k-points, 1 k-point for the optics, 59 empty bands, spin-polarised): 82 s on 16 vCPUs (AMD EPYC).", "Together these used 8.7 vCPU-hours."]}}